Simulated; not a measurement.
{"formula": "C7H7NO4S", "space_group": "P2_1/c", "property": "relaxed structure and formation energy", "method": {"name": "r²SCAN+rVV10", "program": "dft", "known_error": "On molecular and organic crystals with hydrogen in our tests, none with a Hubbard U, it put 14 formation energies 0.1 eV per atom below their measured enthalpies, and made volumes 5% too small, on average. Its competing phases and elements may have used any of our builds. Put on one zero, their energies agreed within 0.13 meV per atom in nine of ten, but about one magnetic run in fifty ended in another state."}, "notes": ["The hull is built from a list of measured and predicted phases of these elements, in the same method. Most of those were relaxed by a learned potential and then loosely by DFT, which in a few left the potential's cell as it was.", "The formation energy leaves out zero-point energy, which matters with so much hydrogen.", "The cohesive energy is relative to free atoms, and not to free molecules.", "An organic compound can lie far above the hull and still keep, since its bonds change only over high barriers.", "The groups are judged by their atoms' distances, and leave out bonds to metals.", "A label such as C1 counts that element's sites, in the structure's order.", "The formation energy is relative to graphite, H₂ molecules, O₂ molecules, N₂ molecules and orthorhombic S₈.", "Our list of phases has no other structure of this formula, so none was compared.", "In a crystal of molecules, the gap in r²SCAN+rVV10 was typically 35 to 45% narrower than by G₀W₀ in our tests."], "values": {"formation_energy_eV_per_atom": -0.24, "energy_above_hull_meV_per_atom": 403, "cohesive_energy_eV_per_atom": 4.72, "band_gap_eV": 3.04, "gap_is_direct": true, "least_direct_gap_eV": 3.04, "density_g_per_cm3": 1.72, "volume_Å3_per_atom": 9.71, "magnetic_order": "none", "covalent_groups_of_non_metals_per_formula_unit": {"C7H7NO4S": 1}, "dimensions_of_bonding": 0, "is_polar": false, "nearest_neighbours_Å": {"C–H": 1.08, "O–N": 1.22, "C–C": 1.39, "O–S": 1.45}, "neighbours": {"C1, C2, C5 and C6": "1 H at 1.08 Å and 2 C at 1.39 Å (C–C–C 118 to 119°)", "C3": "2 C at 1.39 Å and 1 N at 1.46 Å", "C4": "2 C at 1.39 Å (122° apart) and 1 S at 1.78 Å", "C7": "3 H at 1.09 Å and 1 S at 1.76 Å", "H1, H2, H3, H4, H5, H6 and H7": "1 C at 1.08 to 1.09 Å", "O1 and O4": "1 S at 1.45 Å", "O2 and O3": "1 N at 1.22 to 1.23 Å", "N": "2 O at 1.22 and 1.23 Å (124° apart) and 1 C at 1.46 Å", "S": "2 O at 1.45 Å (118° apart) and 2 C at 1.76 and 1.78 Å"}, "lowest_mixture_of_other_formulas": [{"formula": "NH4HCO3", "space_group": "Pccn", "share_of_atoms": 0.5, "formation_energy_eV_per_atom": -0.965, "structure_is_from": "the Materials Project"}, {"formula": "C", "share_of_atoms": 0.3}, {"formula": "H2O", "space_group": "R-3", "share_of_atoms": 0.15, "formation_energy_eV_per_atom": -1.067, "structure_is_from": "the Materials Project"}, {"formula": "S", "share_of_atoms": 0.05}], "energy_above_that_mixture_meV_per_atom": 403}, "structure": {"cell": {"a": 6.177, "b": 7.755, "c": 16.218, "beta": 90.74}, "sites": [["C", "4e", 0.0855, 0.1993, 0.3914], ["C", "4e", 0.0944, 0.7456, 0.4527], ["C", "4e", 0.1134, 0.1919, 0.0286], ["C", "4e", 0.1234, 0.6449, 0.0904], ["C", "4e", 0.2065, 0.2179, 0.952], ["C", "4e", 0.2145, 0.6708, 0.0134], ["C", "4e", 0.3535, 0.7106, 0.2352], ["H", "4e", 0.1518, 0.1773, 0.3307], ["H", "4e", 0.1597, 0.7233, 0.3923], ["H", "4e", 0.2069, 0.7257, 0.7563], ["H", "4e", 0.3679, 0.1706, 0.9406], ["H", "4e", 0.3758, 0.6251, 0.0002], ["H", "4e", 0.4544, 0.6984, 0.7019], ["H", "4e", 0.4436, 0.6525, 0.2865], ["O", "4e", 0.1417, 0.0779, 0.7118], ["O", "4e", 0.1448, 0.0557, 0.1547], ["O", "4e", 0.4327, 0.078, 0.0807], ["O", "4e", 0.4732, 0.0266, 0.6301], ["N", "4e", 0.2388, 0.1022, 0.0927], ["S", "4e", 0.2802, 0.5407, 0.1684]], "relaxed_in": "r²SCAN+rVV10", "before_relaxation": {"source": "a measured one from the Crystallography Open Database", "space_group": "P2_1/c", "cell": {"a": 6.377, "b": 8.041, "c": 16.426, "beta": 91.67}, "sites": [["C", "4e", 0.0744, 0.206, 0.3924], ["C", "4e", 0.0841, 0.7492, 0.4542], ["C", "4e", 0.1117, 0.1945, 0.0273], ["C", "4e", 0.124, 0.6505, 0.0903], ["C", "4e", 0.1953, 0.2154, 0.9522], ["C", "4e", 0.2042, 0.6727, 0.014], ["C", "4e", 0.3546, 0.715, 0.2321], ["H", "4e", 0.1268, 0.1906, 0.3407], ["H", "4e", 0.1355, 0.734, 0.4023], ["H", "4e", 0.232, 0.7323, 0.7528], ["H", "4e", 0.3297, 0.1777, 0.9416], ["H", "4e", 0.3384, 0.6352, 0.003], ["H", "4e", 0.4342, 0.7053, 0.7024], ["H", "4e", 0.4392, 0.6722, 0.2767], ["O", "4e", 0.1478, 0.0591, 0.7107], ["O", "4e", 0.1539, 0.0713, 0.1536], ["O", "4e", 0.4225, 0.082, 0.0786], ["O", "4e", 0.4601, 0.0152, 0.6304], ["N", "4e", 0.2387, 0.1099, 0.0914], ["S", "4e", 0.2788, 0.5518, 0.1675]]}}, "measured": ["Measured at 291 K: a = 6.377 Å, b = 8.041 Å, c = 16.426 Å and β = 91.67° (Ma, Acta Crystallographica E, 2008; COD 2220292). The relaxed volume is 7.7% smaller. In the measured cell, the relaxed fractional coordinates put every atom but H within 0.16 Å of its measured place, and every H within 0.26 Å. A measured place of H is often rough, above all where it was found with X-rays, which hardly see H and put it too near the atom that it is bonded to."], "notes_on_the_results": {"notes": ["DFT reaches this structure both by itself and after a learned potential has taken the relaxation's first steps. No distortion of lower symmetry was looked for, except any that an order of spins or orbitals brings, so the crystal may be unstable against one.", "Its volume ends 8% smaller than in the measured structure from which it began. The calculation leaves out thermal and zero-point expansion.", "The strongest bonds, judged by their lengths, form separate C₇H₇O₄NS groups, and the shortest contact between those is H–H at 2.26 Å. Between atoms other than H it is O–O at 2.99 Å.", "No moments survive from a start with parallel spins.", "The band gap is direct, at the zone-boundary point k = (0.5, 0, 0). Here k is in the reciprocal axes of the conventional cell."]}, "run_times": {"relaxation_and_ground_state": ["The learned potential PET-MAD, first guess at the structure, which DFT may not use (80 atoms): 36 s on 4 vCPUs (AMD EPYC).", "r²SCAN+rVV10 single point, 2 runs (80 atoms, 12 k-points, spin-polarised): 28 to 37 s each on 16 vCPUs (Intel Xeon).", "r²SCAN+rVV10 relaxation, 3 runs (80 atoms): from 22 s (48 k-points, 2 steps) to 38 s (12 k-points, 12 steps) on 16 vCPUs (Intel Xeon), summing to 86 s.", "r²SCAN+rVV10 single point with band energies, 3 runs (80 atoms, 12 k-points): from 17 s (bands at 26 k-points) to 39 s (bands at 38 k-points) on 16 vCPUs (Intel Xeon), summing to 87 s.", "Together these used 66 vCPU-minutes."]}}